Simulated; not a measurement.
{"property": "binding of a point defect to a dislocation", "host": "SiC", "host_structure": "4H", "dislocation": "threading edge (a-type) dislocation", "burgers_vector": "1/3⟨11-20⟩, 3.08 Å long", "line": "[0001]", "glide_plane": "{1-100}", "form": "a bonding from a further search", "defect": "interstitial Al", "series": ["Interstitials at the threading edge (a-type) dislocation in 4H-SiC, by defect", "Interstitial Al at the dislocations of 4H-SiC, by dislocation"], "definition": "The defect's energy in the perfect crystal less that at its best place found at the core, each over the same cell without it, so that a positive value means attraction. The defect is defined by the atoms added and removed, and may take any shape. The main value has the Fermi level at the middle of each method's own gap, and on each side the charge that HSE06 makes stable there, among those found. The cores' own bands keep their filling.", "cell": "A periodic cell of 480 atoms, 10.1 Å long along the line, has two straight dislocations of opposite sign. Each lies 14 Å from the nearest other, and the cell was strained to cancel its mean stress, except along the line. One dislocation takes the defect.", "method": "Plane-wave PAW DFT in our DFT code, at 0 K, with no vibrations or spin–orbit coupling. Every run has a cutoff of 330 eV (the middle of its fade, and below the program's default for many elements) and Gaussian smearing of 0.01 eV. r²SCAN relaxed the structures, at its own lattice. The values in HSE06 and a dielectric-dependent r²SCAN hybrid (15.1% exact exchange, which is 1/ε∞ in r²SCAN) are single points on those. Each supercell's energy follows our DFT code's search for lower electronic states, magnetic ones included. The reference is a perfect supercell of 480 atoms with the same length along the line. Forces are under 0.02 eV/Å, at the k-point (¼, ¼, ¼). Charged cells have Kumagai and Oba's correction, with r²SCAN's static permittivity (a mean of 10.0), and the two cells are aligned by the potential at the atoms farthest from the cores. A charge counts only where our own test finds its carriers bound to the defect, and not spread through the cell or along a core. A carrier that only a hybrid's own relaxation would trap is missed.", "search": "At the core the learned potential PET-MAD made 96 relaxations, from unlike hollows and other places and from random leaps. At each charge of the main search another learned potential relaxed 76 starts. In 160 more in all, the interstitial had changed places with a near atom. DFT relaxed 20 structures: the lowest of those, and at other charges its own lowest and some with a bond opened. The perfect crystal was searched likewise, with 25 in DFT.", "known_errors": "This kind of calculation missed its small check against measurements. In Si, r²SCAN binds neutral O 44% and neutral B 90% more strongly than measured, and neutral Au 53% more weakly, though measurements average over sites. A weaker check of sites, mostly against images of nitride alloys, passed with 9 of 10: in eight cases in GaN, AlN and diamond (four from one experiment) r²SCAN puts the solute on the observed side of the core, as its size alone would, and in GaN it picks the dislocation that gathers more Al, but not the one that gathers more Mg. Binding energies in other hosts, and the charge levels, are unchecked. In 15 repeats, a cell with 1.8 times the atoms changed r²SCAN's binding by 0.025 eV (3%) on average, and by up to 0.08 eV (20%) for a charged dopant in GaAs. In 5, a longer line changed it by 0.016 eV (1%) on average. In 29 random cases, two searches from different seeds, one twice as wide and neither with exchanges of atoms, gave main values within 0.05 eV in 25. For a vacancy and an interstitial in SiC they differed by 0.6 and 0.7 eV (19 and 66%). In 6 cases the energy at some charge differed by over 0.1 eV, so the other charges and the levels are less sure. On 67 bindings in 14 semiconductors, r²SCAN in VASP differed by 0.024 eV (2%) on average, and at most by 0.18 eV (43%), for Cu in InP. That leaves out five in which VASP ended in another spin state, and those in which it gave no value. In 58 tests of r²SCAN, PBEsol and RPBE on small cells, these settings gave forces within 0.5% of those at 600 eV with the default cores.", "doubts": ["Some of these results are doubtful; see the notes after them."], "charge": {"at_the_core": 0, "in_the_perfect_crystal": 3}, "binding_energy_eV": {"r²SCAN": 9.35, "HSE06": 9.03, "dielectric-dependent r²SCAN hybrid": 9.39}, "agreement": "All find attraction. They span 0.36 eV, or 4% of their mean size.", "by_charge": {"+3": {"r²SCAN at the core": "3 C at 1.90–2.13 Å, 0.0 μB, and metastable, as freeing carriers to a band gains 0.80 eV", "r²SCAN in the perfect crystal": "4 C at 1.89 Å, 0.0 μB"}, "+2": {"r²SCAN at the core": "3 C at 1.90–2.21 Å, 1.0 μB, and metastable, as freeing carriers to a band gains 0.82 eV", "r²SCAN in the perfect crystal": "4 C + 3 Si at 1.90–2.35 Å, 1.0 μB"}, "+1": {"r²SCAN at the core": "3 C at 1.97–2.00 Å, 0.0 μB", "r²SCAN in the perfect crystal": "4 C + 1 Si at 1.89–2.36 Å, 0.0 μB", "binding_eV": {"r²SCAN": 9.64, "HSE06": 9.76}}, "0": {"r²SCAN at the core": "3 C at 1.99–2.02 Å, 1.0 μB", "r²SCAN in the perfect crystal": "4 C + 1 Si at 1.89–2.36 Å, 1.0 μB, and metastable, as freeing carriers to a band gains 0.08 eV"}, "−1": {"r²SCAN at the core": "3 C + 1 Si at 2.01–2.45 Å, 0.0 μB, but not stable while the clean core is neutral, so the core itself may hold these carriers", "r²SCAN in the perfect crystal": "4 C + 1 Si at 1.97–2.42 Å, 0.0 μB"}, "−3": {"r²SCAN at the core": "changes the other dislocation's bonds, probably by passing carriers to it", "r²SCAN in the perfect crystal": "leaves electrons in a band"}}, "charge_levels": {"about": "Transitions between the charges that count, in eV above the perfect crystal's valence edge, so with no shallow, hydrogen-like ones. HSE06 has only the charges that r²SCAN makes stable, or nearly so, in or near its gap, at the core or in the crystal. The core's are given only within the window in which the clean core stays neutral, as judged by the clean array's bands and by opening or forming a bond to trap two carriers, with like trials of one. Here it's narrowed by a deeper trap, which separate runs found by relaxing a guest's charged form without the guest.", "r²SCAN": {"crystal's_gap": 2.61, "in_the_perfect_crystal": {"+3/+1": 1.76, "+1/−1": 2.57}, "window": [0.69, 1.22], "at_the_core": "none found", "binding_eV_with_the_Fermi_level_at_the_window's_ends": [7.51, 9.1]}, "HSE06": {"crystal's_gap": 3.14, "in_the_perfect_crystal": {"+3/+1": 2.17, "+1/−1": 2.99}, "window": [0.97, 1.71], "at_the_core": {"+1/0": 1.1}, "binding_eV_with_the_Fermi_level_at_the_window's_ends": [7.36, 9.44]}}, "by_place": {"about": "r²SCAN's binding at each unlike place that it relaxed, with the charge +1 there and in the perfect crystal.", "columns": ["x from the core's middle (Å)", "y", "the clean site's volume (% over the crystal's)", "nearest atoms", "binding (eV)"], "rows": [[1.1, -1.0, 16.3, "3 C at 1.97–2.00 Å", 9.64], [0.3, 1.9, 6.6, "3 C at 1.87–1.97 Å", 8.92], [-0.3, 0.1, 26.7, "3 C + 2 Si at 1.99–2.48 Å", 8.87]]}, "structures_in_r²SCAN": {"about": "Of the main states. Atoms are given in Å from the guest, with z along the line, and at the core y normal to {1-100}. The crystal's nearest neighbours are 1.89 Å apart. An interstitial's clean site is the six nearest atoms of the clean cell. A Löwdin charge depends on its basis, and suits only a comparison of the two places.", "clean_core": {"period_ang": 10.08, "in_10.08_ang_of_line": {"rings_of_3_4_5_or_7_atoms": {"4": 1, "5": 2, "7": 2}, "atoms_without_their_four_usual_neighbours": {"C bonded to 1 C and 3 Si": 2, "C bonded to 3 Si": 3, "Si bonded to 3 C": 3, "Si bonded to 3 C and 1 Si": 2}}, "shortest_and_longest_bonds_ang": {"Si–C": [1.74, 2.07], "Si–Si": [2.21, 2.21], "C–C": [1.63, 1.63]}, "least_and_greatest_bond_angle_deg": [81, 135]}, "at_the_core": {"ang_from_the_core's_middle": 1.4, "side": "away from the extra half-plane (stretched)", "clean_site's_Voronoi_volume_percent_over_the_crystal's": 16.5, "electron's_potential_energy_at_the_clean_site_over_the_far_atoms'_eV": -0.26, "nearest_atoms": "3 C at 1.99–2.02 Å", "host_atoms_that_moved_over_0.3_bonds": 1, "Lowdin_charge_e": 0.7, "moment_added_to_the_cell_muB": 1.0, "guest's_Hirshfeld_moment_muB": 0.03, "atoms": ["Al 0.00 0.00 0.00", "C 1.67 0.89 -0.61", "C -0.57 -1.84 -0.60", "C 0.12 -0.09 2.01", "Si -1.14 1.12 1.92", "Si -0.78 2.79 0.07", "Si 1.03 -2.78 0.05", "Si 1.48 0.87 -2.46", "Si 3.05 -0.14 0.04", "Si -0.61 -1.78 -2.47", "Si 1.70 0.81 2.57", "Si -0.46 -1.80 2.60", "Si 2.06 2.61 0.04", "C 2.70 -1.92 -0.57", "C -3.15 1.03 -0.60", "C 1.11 -0.93 -3.07"]}, "in_the_perfect_crystal": {"nearest_atoms": "4 C at 1.89 Å", "host_atoms_that_moved_over_0.3_bonds": 0, "Lowdin_charge_e": 0.89, "moment_added_to_the_cell_muB": 0.0, "charge_correction_eV": 0.75, "atoms": ["Al 0.00 0.00 0.00", "C 0.00 0.00 -1.89", "C 1.54 -0.89 0.63", "C -1.54 -0.89 0.63", "C 0.00 1.78 0.63", "Si 0.00 -1.94 1.38", "Si 1.68 0.97 1.38", "Si -1.68 0.97 1.38", "Si 1.68 -0.97 -1.38", "Si -1.68 -0.97 -1.38", "Si 0.00 1.94 -1.38"]}}, "notes_on_the_results": {"doubts": ["In r²SCAN the clean cell would itself take up charge at that Fermi level, so the neutral line isn't the true reference there.", "The cell's two cores are bonded differently, and the defect's has more dangling bonds than the other, so a better rebuilt core would probably bind less."]}, "run_times": ["r²SCAN relaxation of the host alone in the dipole's cell, with a search for lower electronic states, in our DFT code (480 atoms): 604 s on 16 vCPUs (AMD EPYC).", "a search of a defect's sites and shapes, with the learned potential PET-MAD, 2 runs (480 atoms): 483 to 823 s each on 16 vCPUs (AMD EPYC).", "r²SCAN relaxation of the defect in the dipole's cell, with a search for lower electronic states, in our DFT code, 20 runs (481 atoms): 17 to 49 s each on one H100.", "relaxations with a learned potential, and not DFT, 19 runs (481 atoms): 8 to 41 s each on one shared H100.", "r²SCAN relaxation of the host after the guest has left, in the dipole's cell, with a search for lower electronic states, in our DFT code, 6 runs (480 atoms): 20 to 52 s each on one H100.", "HSE06 single point of the defect in the dipole's cell, with a search for lower electronic states, in our DFT code, 4 runs (481 atoms): 25 to 31 s each on one H100.", "HSE06 single point of the host alone in the dipole's cell, with a search for lower electronic states, in our DFT code (480 atoms): 24 s on one H200.", "r²SCAN relaxation of carriers that the clean core traps, in the dipole's cell, with a search for lower electronic states, in our DFT code, 13 runs (480 atoms): 650 to 3,974 s each on 16 vCPUs (AMD EPYC, Intel Xeon).", "HSE06 single point of carriers that the clean core traps, in the dipole's cell, with a search for lower electronic states, in our DFT code, 2 runs (480 atoms): 26 to 27 s each on one H200.", "HSE06 single point of carriers that the clean core traps, in the dipole's cell, with a search for lower electronic states, in our DFT code, 4 runs (480 atoms): 965 to 1,802 s each on 16 vCPUs (AMD EPYC, AMD EPYC 9755, Intel Xeon).", "r²SCAN relaxation of the host after the guest has left, in the dipole's cell, with a search for lower electronic states, in our DFT code (480 atoms): 831 s on 16 vCPUs (Intel Xeon).", "dielectric-dependent r²SCAN hybrid single point of the defect in the dipole's cell, with a search for lower electronic states, in our DFT code (481 atoms): 33 s on one H100.", "dielectric-dependent r²SCAN hybrid single point of the host alone in the dipole's cell, with a search for lower electronic states, in our DFT code (480 atoms): 31 s on one H200.", "r²SCAN relaxation of the host alone in the perfect supercell, with a search for lower electronic states, in our DFT code (480 atoms): 204 s on 16 vCPUs (AMD EPYC).", "r²SCAN relaxation of the defect in the perfect supercell, with a search for lower electronic states, in our DFT code, 25 runs (481 atoms): 15 to 59 s each on one H100.", "HSE06 single point of the defect in the perfect supercell, with a search for lower electronic states, in our DFT code, 3 runs (481 atoms): 23 s each on one H100.", "HSE06 single point of the host alone in the perfect supercell, with a search for lower electronic states, in our DFT code (480 atoms): 27 s on one H100.", "dielectric-dependent r²SCAN hybrid single point of the defect in the perfect supercell, with a search for lower electronic states, in our DFT code (481 atoms): 35 s on one H100.", "dielectric-dependent r²SCAN hybrid single point of the host alone in the perfect supercell, with a search for lower electronic states, in our DFT code (480 atoms): 33 s on one H100."]}